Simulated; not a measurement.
{"formula": "Zr5Ir3", "space_group": "P6_3/mcm", "property": "relaxed structure and formation energy", "method": {"name": "r²SCAN", "program": "dft", "known_error": "On alloys and other crystals with few anions or none in our tests, it missed measured formation enthalpies by 0.05 eV per atom and volumes by 1.5% on average. Its competing phases and elements may have used one too. Put on one zero, their energies agreed within 0.13 meV per atom in nine of ten, but about one magnetic run in fifty ended in another state."}, "notes": ["A learned potential took the relaxation's first steps, and DFT finished it. No distortion of lower symmetry was looked for, except any that an order of spins or orbitals brings, so the crystal may be unstable against one.", "The values with spin–orbit coupling rest on a further run, with no atom moved. All the others leave it out.", "The hull is built from a list of measured and predicted phases of these elements, in the same method. Most of those were relaxed by a learned potential and then loosely by DFT, which in a few left the potential's cell as it was.", "In our tests the cohesive energies of 22 transition metals missed by 0.4 eV per atom on average, and a compound carries its elements' errors in proportion.", "The states at the Fermi level are averaged over about 0.1 eV.", "A label such as Zr1 counts that element's sites, in the structure's order.", "The formation energy is relative to ω-Zr (lower in r²SCAN than its usual form) and fcc Ir.", "A real form can lie above another if it is made at high pressure or temperature. DFT can also misrank two forms, as r²SCAN puts rutile above anatase, and hcp Co above bcc."], "values": {"formation_energy_eV_per_atom": -0.815, "energy_above_hull_meV_per_atom": 10, "cohesive_energy_eV_per_atom": 7.04, "band_gap_eV": 0.0, "states_at_fermi_level_per_eV_per_atom": 0.83, "unenhanced_sommerfeld_coefficient_mJ_per_K2_per_mol_of_atoms": 1.96, "density_g_per_cm3": 11.1, "volume_Å3_per_atom": 19.31, "magnetic_order": "none", "formation_energy_with_spin_orbit_eV_per_atom": -0.816, "band_gap_with_spin_orbit_eV": 0.0, "states_at_fermi_level_with_spin_orbit_per_eV_per_atom": 0.86, "dimensions_of_bonding": 3, "is_polar": false, "nearest_neighbours_Å": {"Zr–Zr": 2.76, "Zr–Ir": 2.79}, "neighbours": {"Zr1": "8 Zr (2 at 2.76 and 6 at 3.40 Å) and 6 Ir at 2.82 Å", "Zr2": "5 Ir (2 at 2.79, 1 at 2.89 and 2 at 3.03 Å) and 10 Zr (6 at 3.38 and 4 at 3.40 Å)", "Ir": "9 Zr at 2.79 to 3.03 Å and 2 Ir at 3.21 Å"}, "lowest_mixture_of_other_formulas": [{"formula": "Zr2Ir", "space_group": "Pnma", "share_of_atoms": 0.75, "formation_energy_eV_per_atom": -0.765, "structure_is_from": "Alexandria"}, {"formula": "ZrIr", "space_group": "Cmcm", "share_of_atoms": 0.25, "formation_energy_eV_per_atom": -0.972, "structure_is_from": "the Materials Project"}], "energy_above_that_mixture_meV_per_atom": 2}, "measured": ["Measured on Zr5Ir3 (P6122): volume 20.09 Å³/atom (diffraction)."], "structure": {"cell": {"a": 8.039, "c": 5.52}, "sites": [["Zr", "4d", "1/3", "2/3", 0], ["Zr", "6g", 0.2427, 0, 0.25], ["Ir", "6g", 0.6024, 0, 0.25]], "relaxed_in": "r²SCAN", "before_relaxation": {"source": "a calculated one from the Materials Project", "space_group": "P6_3/mcm", "cell": {"a": 8.043, "c": 5.521}, "sites": [["Zr", "4d", "1/3", "2/3", 0], ["Zr", "6g", 0.243, 0, 0.25], ["Ir", "6g", 0.6026, 0, 0.25]]}}, "notes_on_the_results": {"notes": ["The crystal lies 10 meV per atom above another structure of this formula, one from the Materials Project in space group P6_122. That structure has a formation energy of −0.825 eV per atom and 19.5 Å³ per atom, and is listed with 48 atoms in its primitive cell. On its own mesh of k-points, that structure's gap is zero in r²SCAN. The Materials Project or the COD lists a sample in that space group.", "The relaxed crystal is itself among the listed phases, one from the Materials Project, and the Materials Project or the COD lists a sample in its space group.", "No lower state came from starting with parallel or opposed spins."]}, "run_times": {"relaxation_and_ground_state": ["r²SCAN single point, 13 runs (16 atoms): from 11 s (200 k-points, light settings) to 37 s (175 k-points, spin-polarised, light settings) on 4 vCPUs (AMD EPYC), summing to 4.4 min.", "r²SCAN single point, 6 runs (spin-polarised, light settings): from 11 s (16 atoms, 175 k-points) to 53 s (32 atoms, 126 k-points) on 16 vCPUs (AMD EPYC), summing to 2.8 min.", "r²SCAN relaxation (16 atoms, 175 k-points, 5 steps): 13 s on 16 vCPUs (AMD EPYC).", "r²SCAN single point with band energies (16 atoms, 175 k-points, bands at 78 k-points): 13 s on 16 vCPUs (AMD EPYC).", "r²SCAN single point with density of states (16 atoms, 96 k-points, 768-point k-mesh for the density of states): 11 s on 16 vCPUs (AMD EPYC).", "r²SCAN+SOC single point with density of states (16 atoms, 96 k-points, 768-point k-mesh for the density of states): 44 s on 16 vCPUs (AMD EPYC).", "Together these used 84 vCPU-minutes."]}}